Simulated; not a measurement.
{"formula": "Ag3NpSe4", "space_group": "C2/m", "property": "band gap", "method": {"name": "HSE06, without phonons or spin–orbit coupling", "program": "dft", "known_error": "In our tests HSE06 left no gap in two magnets that are measured to have one of about 1 eV or more."}, "notes": ["The calculation keeps the crystal's symmetry, so it could miss a gap that needs orbitals or charges to order, or atoms to pair.", "The remaining notes are on the crystal's structure and ground state.", "A partly filled 5f shell has several states in r²SCAN, and a calculation can end in one that is up to 0.1 eV per atom above the lowest, with another gap and another ranking of the magnetic orders.", "The ground state's moments on neptunium are the spins alone, without the orbital moments that spin–orbit coupling brings. The real moments on neptunium, and their order, may be quite different, or they may vanish.", "r²SCAN puts the filled 5f levels of neptunium too high and the empty ones too low, which can close a gap, and then makes its magnetic order unreliable.", "r²SCAN can give a metal moments that are too large, or that the real one lacks, and can choose the wrong order."], "caution": "The crystal's structure or ground state is in some doubt; see the notes after the results.", "values": {"band_gap_eV": 0.0}, "structure": {"cell": {"a": 11.101, "b": 7.935, "c": 4.197, "beta": 94.63}, "sites": [["Ag", "2a", 0, 0, 0], ["Ag", "4f", 0.25, 0.25, 0.5], ["Np", "2b", 0, 0.5, 0], ["Se", "4h", 0, 0.2532, 0.5], ["Se", "4i", 0.2471, 0, 0.9233]], "relaxed_in": "r²SCAN", "starting_structure": "a calculated one from the Alexandria database"}, "ground_state": {"method": "r²SCAN", "program": "dft", "energy_above_hull_meV_per_atom": 41, "band_gap_eV": 0.0, "band_gap_with_spin_orbit_eV": 0.0, "magnetic_order": "ferromagnetic", "kind_of_order_is_decided_in_this_method": false}, "notes_on_the_results": {"notes": ["Neither spin has a gap at the Fermi level in HSE06.", "The remaining notes are on the crystal's structure and ground state.", "The magnetic order is undecided, since the lowest states are too close to rank with confidence."]}, "run_times": {"this_property": ["HSE06 single point with band energies, 2 runs (8 atoms, 96 k-points, bands at 12 k-points, spin-polarised): 46 min to 1.8 h each on 16 vCPUs (Intel Xeon).", "PBEsol+U single point, 3 runs (8 atoms, 18 k-points, spin-polarised): 19 s to 2.0 min each on 4 vCPUs, summing to 3.2 min.", "PBEsol+U search for the lowest filling of the orbitals (8 atoms, 18 k-points, spin-polarised, light settings): 2.3 min on 4 vCPUs (Intel Xeon).", "Together these used 42 vCPU-hours."]}}